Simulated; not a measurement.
{"formula": "BiCoS2", "space_group": "R-3m", "property": "optical response and colour of a metal", "method": {"name": "r²SCAN", "program": "dft", "known_error": "In our tests on 21 metals, its reflectance near 633 nm missed the measured one by 4 percentage points in the median, but by 19 to 28 in copper, TiN and AuAl₂, and in an earlier test by 38 in VN."}, "notes": ["The spectrum is that of independent particles, without local fields or spin–orbit coupling. The free electrons' damping isn't calculated, but taken as 0.1 eV. The transitions between bands are smeared by 0.1 eV, and their lifetimes, which would smooth peaks and dips, are left out.", "A reflectance is a flat surface's at normal incidence, and the colour is that of its mirror reflection in daylight. They and ε are means over polarisations. The film is free-standing and has that mean ε, and the sunlight is AM1.5G. The sphere is far smaller than the wavelength, and a value for a range is a mean over photon energy. The dip is the lowest clear local minimum from 390 to 750 nm, and its place is only rough.", "The lowest plasmon is taken as the first energy at which ε₁ rises through zero with an ε₂ under 2, or under 5 if that zero is sharp. The strongest peak of energy loss can lie far higher. Over 8 eV ε₁ often grazes zero, so the plasmon can be many eV wide, and another zero could have counted. Its energy hasn't been tested against measurement."], "structure": {"cell": {"a": 3.402, "c": 23.742}, "sites": [["Bi", "3a", 0, 0, 0], ["Co", "3b", 0, 0, 0.5], ["S", "6c", 0, 0, 0.1191]], "relaxed_in": "r²SCAN", "starting_structure": "a calculated one from the Alexandria database"}, "values": {"unscreened_plasma_energy_of_free_electrons_eV": 5.15, "least_unscreened_plasma_energy_over_polarisations_eV": 1.21, "polarisation_of_plasmon_and_onset": "across c", "lowest_plasmon_eV": 19.68, "interband_onset_eV": 0.41, "reflectance_percent": {"450 nm": 57, "550 nm": 48, "633 nm": 52, "650 nm": 52}, "permittivity_at_633_nm": {"ε1": 2.2, "ε2": 17}, "dip_in_reflectance": {"wavelength_nm": 550, "reflectance_percent": 48}, "interband_ε2": {"0.5 eV": 2.2, "0.75 eV": 4.7, "1 eV": 10, "1.25 eV": 14, "1.5 eV": 19, "2 eV": 17, "3 eV": 12, "5 eV": 5.4}, "colour_CIELAB": {"L*": 76, "a*": 3, "b*": -5, "C*": 6}, "sunlight_absorbed_by_an_opaque_piece_percent": 44, "daylight_through_a_10_nm_film_percent": 27, "width_of_hyperbolic_range_eV": 0.75, "absorption_of_a_small_sphere_in_water_um2_per_um3": {"400 to 700 nm": 15, "700 to 1350 nm": 6.1}, "mean_interband_ε2_from_800_to_2500_nm": 10}, "ground_state": {"method": "r²SCAN", "program": "dft", "energy_above_hull_meV_per_atom": 39, "magnetic_order": "none"}, "notes_on_the_results": {"notes": ["The free electrons' plasma energy is 5.15 eV (6.3 across c and 1.2 along c). The plasmon is given for light polarised across c, where the crystal conducts best. That polarisation's ε₁ first rises through zero at 1.40 eV, but with an ε₂ of 17 that is too damped to count as a plasmon. The lowest zero that is sharp, or has little loss, is the plasmon at 19.68 eV. By axis, the lowest plasmons are: none under 8 eV (a zero at 1.40 eV is too damped) across c and 5.32 eV (a zero at 0.23 eV is too damped) along c.", "Up to 8 eV, the mean ε₂ of the transitions between bands has local peaks of 20 at 1.6 eV, 19 at 2.5 eV and 5.4 at 6.3 eV. For light polarised across c, the ε₂ of the transitions between bands first reaches 1 at 0.41 eV. A clear window, in which it stays under 1 just above the plasmon, is looked for only where the plasmon lies under 5 eV.", "At 633 nm, by axis, ε is −2.4 + 18i across c and 11 + 16i along c. Depending on the polarisation, it reflects 55% across c and 45% along c, a contrast of 9 points by the unrounded values.", "The absorption of a small sphere of it in water has no strong, clear peak between 0.5 and 5 eV, but rises to 106 μm² per μm³ by 5 eV. The sphere's plasmon needs ε₁ near −3.5 and a small ε₂.", "From 0.3 eV, the lowest energy that is looked at, to 1.05 eV the crystal is hyperbolic: ε₁ is negative for one polarisation and positive for another, and in both larger in size than ε₂. The loss matters least at 0.58 eV, where ε is −91 + 23i across c and 22 + 2.3i along c. Its upper end is set by the negative ε₁, and just beyond it ε is −13 + 14i across c."]}, "run_times": {"this_property": ["r²SCAN single point with independent-particle optics (4 atoms, 800 k-points, 52 bands, k·p interpolation between the k-points): 36 s on 4 vCPUs (AMD EPYC)."]}}